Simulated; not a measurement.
{"formula": "MnGa", "space_group": "P4/mmm", "property": "phonon-limited electrical resistivity", "method": {"name": "Harmonic phonons and their coupling to each spin's electrons by linear response in PBEsol, without spin–orbit coupling, and then the Boltzmann equation with the spins held in the ground state's order, whose result our own script scales to the converged plasma energies", "program": "dft", "known_error": "It leaves out magnons and disorder of the spins, and in our tests it gave 0.24 to 0.79 times the measured resistivities of seven magnets that are ordered at 300 K, and Fe's current a polarisation of 21%, against 77% measured in a film (arXiv:2412.20531)."}, "notes": ["The mesh of phonons stands for a supercell 13 Å wide.", "The resistivity that is given without an axis is the inverse of the conductivity's mean over directions, any mean free path is a mean too, and each plasma energy a root mean square.", "Magnons and disorder of the spins are left out. They add to the resistivity and mix the two spins' currents, the more so the nearer the ordering temperature is, which isn't calculated here.", "A magnet's phonons are interpolated plainly, with no correction from the mesh for the Fermi surface, which can put λ a fifth or more off.", "These numbers are for spins that are held in order, which can itself make directions differ. If the real crystal orders only below 300 K, or not at all, then at 300 K its current isn't polarised, and any disordered moments may scatter more than the phonons do.", "It's in PBEsol since the DFT code's linear response in r²SCAN doesn't take magnets.", "The remaining notes are on the crystal's structure and ground state.", "r²SCAN can give a metal moments that are too large, or that the real one lacks, and can choose the wrong order.", "r²SCAN's large moments on Mn made several metals' volumes over 5% too large in our tests."], "caution": "Some of these results are doubtful; see the notes after them.", "values": {"resistivity_300K_microohm_cm": 20, "resistivity_by_axis_300K_microohm_cm": {"a": 20, "c": 19}, "current_weighted_mean_free_path_300K_nm": 8.7, "size_of_the_currents_spin_polarisation_percent": 0, "carriers_by_spin": {"each": {"plasma_energy_eV": 2.7, "states_at_fermi_level_per_eV_per_atom": 0.22, "electron_phonon_coupling_lambda": 0.25, "transport_electron_phonon_coupling": 0.25}}}, "structure": {"cell": {"a": 2.78, "c": 3.654}, "sites": [["Mn", "1a", 0, 0, 0], ["Ga", "1d", 0.5, 0.5, 0.5]], "relaxed_in": "r²SCAN", "starting_structure": "a calculated one from the Materials Project"}, "ground_state": {"method": "r²SCAN", "program": "dft", "energy_above_hull_meV_per_atom": 0, "magnetic_order": "antiferromagnetic"}, "notes_on_the_results": {"notes": ["The values aren't for the structure given, but for the one to which it relaxes again in PBEsol, where its volume is 9.7% smaller and its cell's proportions change by 5%. The moments within its atoms' spheres are 32% below the ground state's.", "The two spins conduct alike along every direction, so the current isn't polarised.", "Any mean free path isn't scaled to the converged plasma energies, and its convergence wasn't checked. With an eighth of the points on the mesh for the Fermi surface, the resistivity differs by up to 4%. For any spin that carries much of the current, the full mesh's density of states is within 3% of the converged one. The phonons' own mesh wasn't refined. At q = (0, 0, 0.25), q = (0.5, 0, 0) and q = (0.5, 0.5, 0.25) in the reciprocal axes of the cell that is given, where a distortion would double the magnetic cell, the phonons are merely interpolated, so an instability there could be missed.", "In PBEsol the crystal relaxed again to a c axis 6% shorter than the ground state's. So a difference from a value for the structure given may be partly the structure's.", "The remaining notes are on the crystal's structure and ground state.", "Against the structure on which the magnetic orders were first compared, the lowest one's relaxation strains the crystal by up to 3.6%."]}, "run_times": {"this_property": ["PBEsol single point (4 atoms, 144 k-points, spin-polarised): 4 s on 4 vCPUs (AMD EPYC).", "PBEsol relaxation, 2 runs (4 atoms, spin-polarised): 10 s (845 k-points, 7 steps) and 10 s (726 k-points, 4 steps) on 4 vCPUs (AMD EPYC).", "PBEsol relaxation (4 atoms, 4,046 k-points, spin-polarised, 6 steps): 13 s on 16 vCPUs (AMD EPYC).", "PBEsol DFPT electron–phonon coupling with its ground state and Boltzmann resistivity (4 atoms, 288 k-points, 36-point q-mesh, 7,776-point fine k- and q-mesh, spin-polarised): 9.1 min on 16 vCPUs (AMD EPYC).", "Together these used 2.5 vCPU-hours."]}}